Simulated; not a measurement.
{"formula": "LaAl", "space_group": "Cmcm", "property": "relaxed structure and ground state", "method": {"name": "LAK", "program": "VASP 6.6.1", "in_general": "The crystal is relaxed with density functional theory in VASP, a plane-wave PAW code, using LAK, a meta-GGA functional, with spin. DFT starts from a learned potential's guess (PET-MAD or PET-OMat) where that lies near the starting structure, and from the starting structure too where the guess goes far. A few collinear magnetic orders are tried wherever a moment survives, and the relaxation keeps the starting symmetry unless such an order lowers it. All this is at 0 K, for perfectly ordered crystals, without zero-point energy, spin–orbit coupling, a Hubbard U or long-range dispersion forces. VASP gives the energies, forces and stresses, and our own optimiser moves the atoms and the cell, with the stress corrected for the finite cutoff."}, "values": {"volume_Å3_per_atom": 27.69, "density_g_per_cm3": 4.97, "formation_energy_eV_per_atom": -0.433, "band_gap_eV": 0.0, "magnetic_order": "none"}, "structure": {"cell": {"a": 9.566, "b": 7.857, "c": 5.895}, "sites": [["La", "8g", 0.1768, 0.34, 0.25], ["Al", "4a", 0, 0, 0], ["Al", "4c", 0, 0.7039, 0.25]], "relaxed_in": "LAK", "starting_structure": "a calculated one from the Materials Project", "before_relaxation": {"space_group": "Cmcm", "cell": {"a": 9.471, "b": 7.795, "c": 5.742}, "sites": [["La", "8g", 0.1774, 0.3357, 0.25], ["Al", "4a", 0, 0, 0], ["Al", "4c", 0, 0.6983, 0.25]]}}, "notes_on_the_results": {"notes": ["Relaxed LaAl: space group Cmcm, 8 atoms in the primitive cell, 27.69 Å³ per atom, 4.97 g/cm³", "Neighbours: La has 8 Al at 3.27 to 3.65 Å and 5 La (1 at 3.38, 2 at 3.56 and 2 at 3.87 Å). Al1 has 4 Al (2 at 2.75 and 2 at 2.95 Å) and 8 La (4 at 3.49 and 4 at 3.65 Å) [icosahedron]. Al2 has 2 Al at 2.75 Å (65° apart) and 8 La (2 at 3.27, 2 at 3.32 and 4 at 3.42 Å).", "Formation energy: −0.433 eV per atom, from double hcp La (space group P6_3/mmc, antiferromagnetic in LAK, unlike the real metal) and fcc Al (space group Fm-3m).", "Magnetism: no moments. No lower state came from starting with parallel spins.", "Band gap (LAK): none, so it is a metal. The density of states at the Fermi level, averaged over about 0.1 eV, is 0.32 per eV per atom."]}, "run_times": {"this_calculation": ["VASP, LAK single point, 4 runs (8 atoms): from 2.1 min (24 k-points, spin-polarised, light settings) to 3.4 min (200 k-points) on 4 vCPUs, summing to 11 min.", "The learned potential PET-OMat, finite-difference Hessian to precondition DFT's relaxation (8 atoms): 9 s on 4 vCPUs (AMD EPYC).", "VASP, LAK relaxation (8 atoms, 96 k-points, 5 steps): 3.7 min on 16 vCPUs (Intel Xeon).", "VASP, LAK single point with band energies (8 atoms, 200 k-points, bands at 118 k-points): 4.5 min on 16 vCPUs (AMD EPYC).", "Together these used 2.9 vCPU-hours."]}}